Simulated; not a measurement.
{"formula": "Sc2Co2Si", "space_group": "Immm", "property": "magnetocrystalline anisotropy and orbital moments", "method": {"name": "r²SCAN with spin–orbit coupling, in the projected form, by second variation, summed by tetrahedra", "program": "dft", "known_error": "On 20 ferromagnetic metals in our tests, given their measured structures and orders, it had the measured easy direction for 16 and the anisotropy constant within a factor of two for 10, but another order can reverse its sign. r²SCAN has no unique form for spins that can tilt. On 60 random magnets with small cells, in the DFT code but with smearing, older PAW data and coarser k-meshes, the spin–orbit part in its multicollinear form, which we trust less, differed from the projected form's by a median of 21%, and had the other sign for 6. In the projected form, second variation came within 10% of self-consistent runs for 56 of the 58 of those that had both."}, "notes": ["The anisotropy is for 0 K, and includes the dipolar energy. We haven't tested the orbital moments against measurements.", "The remaining notes are on the crystal's structure and ground state.", "r²SCAN puts the magnetic metals Cr, Fe and Co too low in energy beside many of their compounds, so one that has been made can seem unstable, most of all where that element is among its competing phases.", "r²SCAN can give a metal moments that are too large, or that the real one lacks, and can choose the wrong order."], "values": {"anisotropy_constant_MJ_per_m3": 0.28, "anisotropy_energy_meV_per_magnetic_atom": 0.067, "easy_axis": "b", "hard_axis": "a", "direction_is_clear_of_the_k_point_error": true, "spin_magnetisation_T": 0.15, "orbital_moments_μB": {"spins along b": {"Sc": -0.01, "Co": 0.05, "Si": 0.003}, "spins along c": {"Sc": -0.004, "Co": 0.05, "Si": 0.002}}}, "structure": {"cell": {"a": 3.874, "b": 4.984, "c": 7.913}, "sites": [["Sc", "4i", 0, 0, 0.2967], ["Co", "4g", 0, 0.2741, 0], ["Si", "2b", 0, 0.5, 0.5]], "relaxed_in": "r²SCAN", "starting_structure": "a calculated one from the Alexandria database"}, "ground_state": {"method": "r²SCAN", "program": "dft", "energy_above_hull_meV_per_atom": 84, "magnetic_order": "ferromagnetic"}, "notes_on_the_results": {"notes": ["Spin–orbit coupling is added to the collinear state by second variation. In r²SCAN the spin moments within atomic spheres are Sc −0.27, Co 1.06 μB.", "The easiest direction is b. Spins along c cost 0.067 meV per magnetic atom more, and along a, the hardest, 0.092. The barrier between the first two is K = 0.280 MJ/m³, to within about 0.018 from the k-points and how they are summed.", "In meV per magnetic atom, the energy along c less that along b is made of +0.043 from spin–orbit coupling in second variation with smearing, +0.009 from removing the smearing and +0.015 from the dipolar fields between the atoms (without a sample's shape). Half the change in each element's spin–orbit energy is Sc +0.006, Co +0.030, Si +0.005. That splits what two elements cause together equally between them, and would add up to the first part if second order were exact.", "Orbital moments are means over a site's atoms, projected on orthogonalised (Löwdin) atomic orbitals, in second variation, and positive where parallel to the atom's spin.", "The anisotropy field 2|K|/M would be 4.8 T and the hardness 4.08, but no field, magnetic hardness or energy product is given as a value where μ₀M is under 0.2 T.", "The dipolar part is summed over the spin density of the run without spin–orbit coupling. It leaves out each atom's field on itself, taking an atom to be all the points that lie nearest to it. With touching spheres as the atoms, it would be +0.018 meV per magnetic atom, in place of +0.015.", "In its projected form, r²SCAN sees the spin density only along the direction that is being tested, so a tilt of the spins away from that direction has no exchange field.", "The finest k-mesh has 4,800 points. The directions' energies are summed on it by tetrahedra, which have no smearing but converge more slowly with the k-mesh. The density, the spin and orbital moments and the elements' shares have a Gaussian smearing of 0.1 eV. The PAW data and the cutoff, of 561 eV, are the defaults of the DFT code."]}, "run_times": {"this_property": ["r²SCAN single point (5 atoms, 600 k-points, spin-polarised): 41 s on 4 vCPUs (Intel Xeon).", "NumPy and SciPy, dipolar sum over the spin density: 5 s on 4 vCPUs (Intel Xeon).", "r²SCAN single point with force-theorem magnetic anisotropy, continued from the converged state (5 atoms, 600 k-points, 4,800-point k-mesh for the non-self-consistent bands, spin-polarised): 3.8 min on 4 vCPUs (Intel Xeon).", "Together these used 18 vCPU-minutes."]}}